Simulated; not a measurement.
{"formula": "LiBC4O8", "space_group": "Pnma", "property": "orbital make-up of the electronic states", "method": {"name": "r²SCAN, with Löwdin's projections of the states", "program": "our DFT code", "known_error": "In our tests on 61 crystals, our DFT code and VASP agreed within 0.05 eV on a centre and 1 point on a share nine times in ten, but another choice of orbitals often changes a share by 10 to 60% of itself, and typically moves a centre by 0.1 eV, or by 0.3 for an early metal's d and 0.7 for a metal's p."}, "notes": ["Our DFT code projects the states on free atoms' orbitals, made orthogonal by Löwdin's method, and our own script averages over energy, so counts and shares are approximate.", "A shell's centre is the mean energy of the middle 80% of its filled states, over all its element's atoms, and its marks are the means around their 10% and 90% points. Its count includes its share of the bonds, so a formally empty shell has one too.", "Energies are from the valence-band top, and states are counted down to −12 eV. A shell may have gaps between its marks, so its centre is a mean and needn't be a level. Weight in a distant band can pull a mark far out, and the centre too.", "The shares of the highest filled and the lowest empty state are means over any states that are degenerate with them. Those within 0.3 eV can differ, since a flatter band nearby can outweigh that state.", "The rest of the states lies in shells that aren't named, such as most elements' outer s, or in no orbital, as between the atoms. Most metals' empty p shells aren't projected on, so their neighbours' counts and shares take in part of that weight.", "The remaining notes are on the crystal's structure and ground state.", "The gap in r²SCAN is typically 20 to 30% too narrow, by our tests."], "caution": "Some of these results are doubtful; see the notes after them.", "values": {"filled_shells": {"B 2p": {"electrons_per_atom": 1.1, "centre_eV": -7.4, "lower_mark_eV": -9.0, "upper_mark_eV": -2.9}, "C 2p": {"electrons_per_atom": 1.9, "centre_eV": -6.55, "lower_mark_eV": -10.9, "upper_mark_eV": -2.8}, "O 2p": {"electrons_per_atom": 4.6, "centre_eV": -3.73, "lower_mark_eV": -8.3, "upper_mark_eV": -0.9}}, "shares_within_0.3_eV_of_the_valence_band_top_percent": {"O 2p": 87, "C 2p": 6, "the rest": 7}, "shares_within_0.3_eV_of_the_conduction_band_bottom_percent": {"C 2p": 47, "O 2p": 47, "B 2p": 1, "the rest": 5}, "shares_of_the_highest_filled_state_percent": {"O 2p": 87, "C 2p": 6, "the rest": 6}, "shares_of_the_lowest_empty_state_percent": {"C 2p": 46, "O 2p": 46, "B 2p": 1, "the rest": 7}}, "structure": {"cell": {"a": 6.428, "b": 7.476, "c": 13.188}, "sites": [["Li", "4c", 0.0213, 0.25, 0.1817], ["B", "4c", 0.0927, 0.25, 0.5414], ["C", "4c", 0.2607, 0.25, 0.0178], ["C", "4c", 0.4117, 0.25, 0.1069], ["C", "8d", 0.1477, 0.6466, 0.1446], ["O", "4c", 0.0732, 0.25, 0.0276], ["O", "4c", 0.1013, 0.25, 0.428], ["O", "4c", 0.3557, 0.25, 0.1948], ["O", "4c", 0.368, 0.25, 0.934], ["O", "8d", 0.0311, 0.5485, 0.1891], ["O", "8d", 0.1985, 0.0949, 0.584]], "relaxed_in": "r²SCAN", "starting_structure": "a measured one from the Crystallography Open Database"}, "ground_state": {"method": "r²SCAN", "program": "our DFT code", "energy_above_hull_meV_per_atom": 115, "magnetic_order": "none"}, "notes_on_the_results": {"notes": ["What a shell has below the lowest energy that is counted, as in the 2s bands of N, O and F, is left out, so its count can be short. That limit may run through a band here, so the marks and centres of C 2p may depend on it."]}, "run_times": {"this_property": ["Our DFT code, r²SCAN single point with density of states (56 atoms, 48 k-points, 360-point k-mesh for the density of states): 83 s on 16 vCPUs (AMD EPYC)."]}}